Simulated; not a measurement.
{"formula": "Sr2Pd5Ag12", "space_group": "R-3m", "property": "electric field gradients and quadrupole couplings", "method": {"name": "r²SCAN", "program": "our DFT code", "known_error": "In our tests on 74 crystals, 83 quadrupole couplings of various elements lay typically 10% from the measured ones, and within 25% four times in five, though small ones can be far off."}, "notes": ["The gradients are for atoms at rest. Vzz is the tensor's principal value of largest size. A coupling is the size of eQVzz/h, for the isotope's tabulated quadrupole moment Q (Stone, IAEA, INDC(NDS)-0833, 2021). A site's number counts its element's sites in the structure's order."], "caution": "Some of these results are doubtful; see the notes after them.", "structure": {"cell": {"a": 9.503, "c": 13.925}, "sites": [["Sr", "6c", 0, 0, 0.3253], ["Pd", "6c", 0, 0, 0.0991], ["Pd", "9d", 0.5, 0, 0.5], ["Ag", "18f", 0.2924, 0, 0], ["Ag", "18h", 0.1659, 0.8341, 0.181]], "relaxed_in": "r²SCAN", "starting_structure": "a calculated one from the Alexandria database"}, "values": {"sites": {"Sr": {"Vzz_1e21_V_per_m2": null}, "Pd1": {"Vzz_1e21_V_per_m2": 1.9, "asymmetry": 0.0, "Vzz_axis": "along c (towards a neighbouring Pd)", "isotope": "105Pd", "quadrupole_coupling_size_MHz": 30.4, "highest_NQR_line_MHz": 9.11}, "Pd2": {"Vzz_1e21_V_per_m2": 4.72, "asymmetry": 0.02, "Vzz_axis": "at 60° to its shortest bond (to Ag)", "isotope": "105Pd", "quadrupole_coupling_size_MHz": 75.3, "highest_NQR_line_MHz": 22.6}, "Ag1": {"Vzz_1e21_V_per_m2": -7.4, "asymmetry": 0.46}, "Ag2": {"Vzz_1e21_V_per_m2": -7.83, "asymmetry": 0.59}}}, "ground_state": {"method": "r²SCAN", "program": "our DFT code", "energy_above_hull_meV_per_atom": 34, "magnetic_order": "none"}, "notes_on_the_results": {"notes": ["In 10²¹ V/m², Vzz comes out as −0.19 (asymmetry 0.00) at Sr. That isn't given as a value, since it changes much with the k-points.", "At Pd1, a coarser mesh of k-points changes the gradient by 6%.", "At Pd2, a coarser mesh of k-points changes the gradient by 5%.", "By Löwdin's projections, Pd1's d orbitals hold 9.53 electrons, and dxy + dx²−y² − (dxz + dyz)/2 − dz² is −0.03, with z along the axis of Vzz; Pd2's d orbitals hold 9.53 electrons, and dxy + dx²−y² − (dxz + dyz)/2 − dz² is −0.01, with z along the axis of Vzz. These counts move charge from anions to cations, so they compare only between sites with like neighbours, and to about 0.03 electron. A positive imbalance makes Vzz more positive, but uneven p orbitals, which aren't counted, often outweigh it.", "The gradient at Pd1 and Pd2 is what is left of large parts that cancel. In our repeats of gradients over 0.3 × 10²¹ V/m² that passed our other checks, our DFT code's and VASP's sizes differed by over a quarter at 3 of 36 sites of Pd and 12 of 55 of Pt.", "At Ag1 and Ag2, a coarser mesh of k-points may change the gradient by up to a quarter, or by 0.04 × 10²¹ V/m² where it is small."]}, "run_times": {"this_property": ["Our DFT code, r²SCAN single point with electric field gradients, 2 runs (19 atoms): 34 s (7×7×7 k-mesh) and 55 s (9×9×9 k-mesh) on 16 vCPUs (Intel Xeon).", "Our DFT code, r²SCAN single point (19 atoms, 7×7×7 k-mesh): 31 s on 16 vCPUs (Intel Xeon).", "Together these used 32 vCPU-minutes."]}}